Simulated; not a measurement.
{"formula": "MoFe2B", "space_group": "Cmcm", "property": "altermagnetism and spin splitting", "method": {"name": "r²SCAN", "program": "dft", "known_error": "Its classing of a given order agreed with a second analysis for all 137 antiferromagnets in our tests, so it is as sure as the calculated order and structure."}, "notes": ["The remaining notes are on the crystal's structure and ground state.", "r²SCAN puts the magnetic metals Cr, Fe and Co too low in energy beside many of their compounds, so one that has been made can seem unstable, most of all where that element is among its competing phases.", "r²SCAN can give a metal moments that are too large, or that the real one lacks, and can choose the wrong order."], "structure": {"cell": {"a": 3.027, "b": 8.513, "c": 6.64}, "sites": [["Mo", "4c", 0, 0.0575, 0.25], ["Fe", "8f", 0, 0.3532, 0.0532], ["B", "4c", 0, 0.7683, 0.25]], "relaxed_in": "r²SCAN", "starting_structure": "a calculated one from the Alexandria database"}, "values": {"is_altermagnet": false, "largest_spin_moment_within_a_sphere_μB": 2.17, "best_other_order_less_best_altermagnet_meV_per_magnetic_atom": -32}, "ground_state": {"method": "r²SCAN", "program": "dft", "energy_above_hull_meV_per_atom": 93, "magnetic_order": "antiferromagnetic"}, "notes_on_the_results": {"notes": ["In the calculated order, spins are parallel out to 2.42 Å, and opposed in all of the Fe–Fe pairs at 2.60 Å and in none at 2.61 Å. The real crystal's pattern can be another.", "It isn't an altermagnet, since a translation takes one spin's atoms to the other's, which makes the two spins' bands the same at every k-point. Of the orders that were searched, the best altermagnet lies 32 meV per Fe higher. That compares the best order of each sort on the structure and k-points of the search's rougher runs, and so leaves out what each gains by relaxing."]}}